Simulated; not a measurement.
{"formula": "NaInGe2O6", "space_group": "C2/c", "property": "refractive index and optical absorption", "method": {"name": "r²SCAN by independent particles, moved to HSE06's gap, without excitons, local fields, phonons or spin–orbit coupling", "program": "dft", "known_error": "In our tests on 54 crystals with direct gaps over 1.2 eV, it missed the refractive index measured below the gap by 3% on average, while Abbe numbers were about a quarter too high, and absorption near the edge was often only half the measured."}, "notes": ["The remaining notes are on the crystal's structure and ground state.", "The gap in r²SCAN is typically 20 to 30% too narrow, by our tests."], "values": {"refractive_index_at_long_wavelengths": 1.76, "electronic_permittivity": 3.09, "refractive_index_at_589_nm": 1.78, "refractive_index_at_589_nm_by_polarisation": {"along b": 1.78, "at 9° from c": 1.78, "nearly perpendicular to the bc plane": 1.79}, "birefringence_at_long_wavelengths": 0.015, "birefringence_at_589_nm": 0.015, "abbe_number": 42, "onset_of_direct_absorption_at_1_per_μm_eV": 4.68, "onset_above_band_gap_eV": 0.31, "onset_of_direct_absorption_at_10_per_μm_eV": 5.57, "direct_absorption_at_589_nm_per_μm": 0, "efficiency_of_an_ideal_solar_cell_0.5_μm_thick_by_direct_absorption_percent": 0.0}, "structure": {"cell": {"a": 10.258, "b": 9.156, "c": 5.605, "beta": 107.2}, "sites": [["Na", "4e", 0, 0.1956, 0.25], ["In", "4e", 0, 0.6006, 0.25], ["Ge", "8f", 0.2089, 0.091, 0.7539], ["O", "8f", 0.1124, 0.4169, 0.1435], ["O", "8f", 0.1403, 0.0206, 0.9856], ["O", "8f", 0.1426, 0.2613, 0.6645]], "relaxed_in": "r²SCAN", "starting_structure": "a measured one from the Crystallography Open Database"}, "ground_state": {"method": "r²SCAN", "program": "dft", "energy_above_hull_meV_per_atom": 0, "magnetic_order": "none"}, "notes_on_the_results": {"notes": ["Every transition is moved up by 1.13 eV, which makes the least direct gap 4.58 eV, as in HSE06. The band gap in HSE06 is 4.37 eV, and without phonons nothing is absorbed between the two.", "The transition across r²SCAN's least direct gap, at Γ, is forbidden or nearly so: its Kane energy 2|p|²/m is under 0.01 eV. The first transition at that point whose mean Kane energy is 1 eV or more lies 0.07 eV higher.", "Some polarisation reaches 1 per μm at 4.63 eV, and at 4.83 eV all of them do, a spread of 0.19 eV. The first polarisation lies at 8° from c and the last at 32° from a, 83° apart.", "Up to 12 eV, the mean ε₂, smoothed, has a peak of 2.6 at 8.9 eV.", "The onsets share the error of HSE06's gap. In our tests on crystals other than halides to which it gave 4 to 6 eV, HSE06 missed 14 measured band gaps by 0.4 eV on average, nearly always too narrow, and 28 edges of absorption by as much, either way."]}, "run_times": {"this_property": ["HSE06 single point with band energies (20 atoms, 24 k-points, bands at 3 k-points): 23 s on 16 vCPUs (AMD EPYC).", "r²SCAN single point with independent-particle optics, 2 runs (20 atoms, 75 k-points): 24 s (1 k-point for the optics, 31 empty bands) and 8.6 min (57 empty bands) on 4 vCPUs (AMD EPYC).", "Together these used 42 vCPU-minutes."]}}